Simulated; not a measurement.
{"formula": "Nb4AlC3", "space_group": "P6_3/mmc", "property": "surface energy and work function", "of": {"face": "(1 0 -1 1)", "terminations": ["Al (out of NbAl), with Nb (out of NbAl) at 0.53 Å, Nb at 0.65 Å, C (out of NbC) at 0.97 Å and Nb at 1.15 Å beneath it as cut", "Nb (out of NbC), with Al (out of NbAl) at 0.53 Å, C at 0.75 Å, Nb (out of NbAl) at 1.05 Å and Nb at 1.18 Å beneath it as cut"]}, "method": {"name": "r²SCAN on a slab", "program": "dft", "known_error": "In our r²SCAN tests, work functions were 0.2 eV too low on average and up to 0.7 (37 faces of 16 crystals), and five elements' mean surface energies within 21% of measurement; compounds' are untested."}, "notes": ["The surface stress is rough: in our test on one face of a metal, it went from 0.8 to 1.9 N/m with the mesh and the thickness.", "The cut isn't flat, but goes round some atoms.", "The cut breaks 32.6 Nb–Nb (3.07 to 3.23 Å), 19.5 Nb–C (2.17 to 2.25 Å), 5.2 Al–Al (3.14 Å) and 5.2 Nb–Al (2.90 Å) bonds per nm², for the two new faces together.", "The slab's two sides differ, so its energy and stress are their means, and any pair of numbers is in the order of the terminations.", "The slab is bare and stoichiometric. A learned potential (PET-OMat) chose its cut and starting positions, from which r²SCAN relaxed it, with its middle held. A reconstruction may have been missed, and no other thickness was tried."], "structure": {"cell": {"a": 3.142, "c": 24.278}, "sites": [["Nb", "4e", 0, 0, 0.157], ["Nb", "4f", "1/3", "2/3", 0.0552], ["Al", "2c", "1/3", "2/3", 0.25], ["C", "2a", 0, 0, 0], ["C", "4f", "1/3", "2/3", 0.6083]], "relaxed_in": "r²SCAN", "starting_structure": "a calculated one from the Materials Project", "slab": {"atoms": 64, "thickness_A": 10.8, "surface_cell": {"a": 3.14, "b": 24.48, "gamma": 86.3}}}, "values": {"mean_surface_energy_J_per_m2": 2.65, "work_function_eV": [4.3, 4.02], "mean_tensile_surface_stress_averaged_over_directions_N_per_m": 1.6, "outer_atoms_move_out_from_slab_middle_A": [{"Al": -0.21}, {"Nb": -0.17}]}, "ground_state": {"method": "r²SCAN", "program": "dft", "energy_above_hull_meV_per_atom": 10, "magnetic_order": "none"}, "run_times": {"this_property": ["The learned potential PET-OMat, first guess at the structure, which DFT may not use (16 atoms): 8 s on 4 vCPUs (AMD EPYC).", "The learned potential PET-OMat, screening and relaxations of candidate slabs, 4 runs: from 32 s (at most 112 atoms, 1 face) to 1.9 min (at most 112 atoms, 11 faces) on 16 vCPUs, summing to 5.0 min.", "r²SCAN relaxation in a fixed cell, 3 runs (cell with vacuum): from 26 s (16 atoms, 144 k-points, 5 steps) to 23 min (64 atoms, 24 k-points, 6 steps) on 16 vCPUs (AMD EPYC), summing to 31 min.", "r²SCAN single point, 6 runs: from 7 s (16 atoms, 972 k-points) to 8.6 min (64 atoms, 54 k-points, cell with vacuum) on 16 vCPUs, summing to 12 min.", "Together these used 13 vCPU-hours.", "These runs were for 3 cuts of its faces together."]}}